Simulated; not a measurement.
{"formula": "NaGaCr4S8", "space_group": "F-43m", "property": "orbital make-up of the electronic states", "method": {"name": "r²SCAN, with Löwdin's projections of the states", "program": "our DFT code", "known_error": "In our tests on 61 crystals, our DFT code and VASP agreed within 0.05 eV on a centre and 1 point on a share nine times in ten, but another choice of orbitals often changes a share by 10 to 60% of itself, and typically moves a centre by 0.1 eV, or by 0.3 for an early metal's d and 0.7 for a metal's p."}, "notes": ["Our DFT code projects the states on free atoms' orbitals, made orthogonal by Löwdin's method, and our own script averages over energy, so counts and shares are approximate.", "A shell's centre is the mean energy of the middle 80% of its filled states, over all its element's atoms, and its marks are the means around their 10% and 90% points. Its count includes its share of the bonds, so a formally empty shell has one too.", "Energies are from the valence-band top, and states are counted down to −17 eV. A shell may have gaps between its marks, so its centre is a mean and needn't be a level. Weight in a distant band can pull a mark far out, and the centre too.", "The shares of the highest filled and the lowest empty state are means over any states that are degenerate with them. Those within 0.3 eV can differ, since a flatter band nearby can outweigh that state.", "The rest of the states lies in shells that aren't named, such as most elements' outer s, or in no orbital, as between the atoms. Most metals' empty p shells aren't projected on, so their neighbours' counts and shares take in part of that weight.", "The remaining notes are on the crystal's structure and ground state.", "r²SCAN can choose the wrong magnetic order, or give one to a crystal that really has none."], "caution": "The crystal's structure or ground state is in some doubt; see the notes after the results.", "values": {"filled_shells": {"Ga 4s": {"electrons_per_atom": 1.0, "centre_eV": -7.58, "lower_mark_eV": -13.2, "upper_mark_eV": -4.0}, "Ga 4p": {"electrons_per_atom": 1.6, "centre_eV": null, "lower_mark_eV": null, "upper_mark_eV": -1.8}, "Cr 3d": {"electrons_per_atom": 4.7, "centre_eV": -1.76, "lower_mark_eV": -4.8, "upper_mark_eV": -0.4}, "S 3p": {"electrons_per_atom": 4.7, "centre_eV": -2.59, "lower_mark_eV": -4.6, "upper_mark_eV": -0.6}}, "shares_within_0.3_eV_of_the_valence_band_top_percent": {"S 3p": 60, "Cr 3d": 37, "the rest": 3}, "shares_within_0.3_eV_of_the_conduction_band_bottom_percent": {"Cr 3d": 45, "S 3p": 21, "Ga 4s": 21, "Ga 4p": 1, "the rest": 13}, "shares_of_the_highest_filled_state_percent": {"S 3p": 66, "Cr 3d": 32, "the rest": 2}, "shares_of_the_lowest_empty_state_percent": {"Cr 3d": 37, "Ga 4s": 29, "S 3p": 19, "the rest": 15}}, "structure": {"cell": {"a": 10.188}, "sites": [["Na", "4a", 0, 0, 0], ["Ga", "4c", 0.25, 0.25, 0.25], ["Cr", "16e", 0.6289, 0.6289, 0.6289], ["S", "16e", 0.3827, 0.3827, 0.3827], ["S", "16e", 0.8583, 0.8583, 0.8583]], "relaxed_in": "r²SCAN", "starting_structure": "a calculated one, made by putting other elements into a structure from the Materials Project or the Crystallography Open Database and relaxing it with the learned potential PET-OMat"}, "ground_state": {"method": "r²SCAN", "program": "our DFT code", "energy_above_hull_meV_per_atom": 25, "magnetic_order": "antiferromagnetic"}, "notes_on_the_results": {"notes": ["Part of Ga 4p lies far down, among the s bands, which pull its lower mark down to −12.6 eV, and can pull its centre too, which comes out at −6.29 eV, so neither is given as a value.", "The remaining notes are on the crystal's structure and ground state.", "Without a U, the gap in r²SCAN of a compound with moments on an open d shell can be several times too narrow."]}, "run_times": {"this_property": ["Our DFT code, r²SCAN single point with density of states (28 atoms, 48 k-points, 384-point k-mesh for the density of states, spin-polarised): 1.7 min on 16 vCPUs (AMD EPYC)."]}}